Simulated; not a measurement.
{"formula": "Sc2Si2O7", "space_group": "C2/m", "property": "pair of antisites", "of": {"defect": "Sc and Si on each other's sites", "charge": 0}, "method": {"name": "r²SCAN supercell, relaxed in a fixed cell", "program": "dft", "known_error": "It wasn't checked against measurement; in seven tests a larger cell changed it by up to 0.34 eV, and may change it by more where the two atoms aren't neighbours or leave their sites."}, "notes": ["Two nearby atoms of unlike elements, from among Sc and Si, were exchanged in a supercell of 88 atoms that repeats every 10.2 Å, and all atoms were relaxed in the fixed cell.", "Only the neutral defect was calculated, though in a crystal with a gap a charged one may cost less.", "The remaining notes are on the crystal's structure and ground state.", "The gap in r²SCAN is typically 20 to 30% too narrow, by our tests."], "structure": {"cell": {"a": 6.514, "b": 8.499, "c": 4.688, "beta": 102.8}, "sites": [["Sc", "4g", 0, 0.3097, 0], ["Si", "4i", 0.224, 0, 0.408], ["O", "2c", 0, 0, 0.5], ["O", "4i", 0.3939, 0, 0.7205], ["O", "8j", 0.236, 0.1576, 0.2132]], "relaxed_in": "r²SCAN", "starting_structure": "a measured one from the Crystallography Open Database"}, "values": {"energy_to_exchange_two_nearby_atoms_eV": 3.26}, "ground_state": {"method": "r²SCAN", "program": "dft", "energy_above_hull_meV_per_atom": 0, "magnetic_order": "none"}, "notes_on_the_results": {"notes": ["The cheapest pair is Sc–Si (3.39 Å), whose exchange takes 3.26 eV.", "The mean distance to the atoms that were nearest to each site goes from 2.13 to 2.02 Å with Si on Sc's site and from 1.63 to 1.98 Å with Sc on Si's site. The distances that shorten by 0.4 Å or more, to under 3.6 Å, are 1 O–Si from 2.09 to 1.64 Å, 1 O–Si from 2.19 to 1.73 Å, 1 O–Sc from 3.52 to 2.64 Å, 1 O–Si from 4.03 to 3.34 Å, 1 O–Si from 3.92 to 3.36 Å, 2 O–O from 3.07 to 2.59 Å and 8 more, which may include new bonds. Besides, 3 O move by 0.8 Å.", "The crystal's gap in r²SCAN is 4.95 eV, and the swap leaves no level deep in it, and no free electrons or holes. Its filled levels lie up to about 0.3 eV above the valence band.", "A learned potential (PET-OMat) gave DFT its first guesses. It also pushed the atoms around this pair to look for other minima, and the lowest that it reached in that way led DFT to the same energy as another starting structure. Also relaxed: Sc–Si (3.32 Å), 0.62 eV higher; Sc–Si (3.37 Å), 0.68 eV higher."]}, "run_times": {"this_property": ["The learned potential PET-OMat, relaxations of a supercell with an antisite pair (88 atoms, 3 defect positions): 2.3 min on 16 vCPUs (AMD EPYC).", "r²SCAN relaxation in a fixed cell, 5 runs (88 atoms, 9 k-points): from 2.1 min (6 steps) to 12 min (7 steps) on 16 vCPUs, summing to 34 min.", "r²SCAN single point, 9 runs (88 atoms): from 29 s (16 k-points) to 1.8 min (9 k-points, spin-polarised) on 16 vCPUs (AMD EPYC), summing to 11 min.", "r²SCAN single point, 2 runs (11 atoms): 2 s (72 k-points) and 4 s (128 k-points) on 4 vCPUs (AMD EPYC).", "Together these used 13 vCPU-hours.", "Its runs, timed or not, include those on the perfect crystal."]}}